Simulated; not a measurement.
{"formula": "BaSr2S3", "space_group": "P-3m1", "property": "relaxed structure and formation energy", "method": {"name": "r²SCAN+rVV10", "program": "dft", "known_error": "On compounds with a large volume per atom in our tests, it missed measured formation enthalpies by 0.06 eV per atom and volumes by 1.7% on average. Its competing phases and elements may have used any of our builds. Put on one zero, their energies agreed within 0.13 meV per atom in nine of ten, but about one magnetic run in fifty ended in another state."}, "notes": ["A learned potential took the relaxation's first steps, and DFT finished it. No distortion of lower symmetry was looked for, except any that an order of spins or orbitals brings, so the crystal may be unstable against one.", "The hull is built from a list of measured and predicted phases of these elements, in the same method. Most of those were relaxed by a learned potential and then loosely by DFT, which in a few left the potential's cell as it was.", "A label such as S1 counts that element's sites, in the structure's order.", "The formation energy is relative to bcc Ba, fcc Sr (ferromagnetic in r²SCAN+rVV10, unlike the real metal; the moments lower that metal by about 8 meV per Sr atom) and orthorhombic S₈.", "Our list of phases has no other structure of this formula, so none was compared.", "The gap in r²SCAN+rVV10 is typically 20 to 30% too narrow, by our tests."], "structure": {"cell": {"a": 4.338, "c": 10.658}, "sites": [["Ba", "1a", 0, 0, 0], ["Sr", "2d", "1/3", "2/3", 0.3396], ["S", "1b", 0, 0, 0.5], ["S", "2d", "1/3", "2/3", 0.8206]], "relaxed_in": "r²SCAN+rVV10", "before_relaxation": {"source": "a calculated one from the Open Quantum Materials Database", "space_group": "P-3m1", "cell": {"a": 4.367, "c": 10.732}, "sites": [["Ba", "1a", 0, 0, 0], ["Sr", "2d", "1/3", "2/3", 0.3397], ["S", "1b", 0, 0, 0.5], ["S", "2d", "1/3", "2/3", 0.8206]]}}, "values": {"formation_energy_eV_per_atom": -2.464, "energy_above_hull_meV_per_atom": 12, "cohesive_energy_eV_per_atom": 5.02, "band_gap_eV": 2.63, "gap_is_direct": false, "least_direct_gap_eV": 2.98, "density_g_per_cm3": 3.91, "volume_Å3_per_atom": 28.96, "magnetic_order": "none", "dimensions_of_bonding": 3, "is_polar": false, "nearest_neighbours_Å": {"Sr–S": 3.03, "Ba–S": 3.15}, "neighbours": {"Ba": "6 S at 3.15 Å [BaS₆ octahedron]", "Sr": "6 S at 3.03 Å [SrS₆ octahedron]", "S1": "6 Sr at 3.03 Å", "S2": "3 Sr at 3.03 Å and 3 Ba at 3.15 Å"}, "lowest_mixture_of_other_formulas": [{"formula": "SrS", "space_group": "Fm-3m", "share_of_atoms": 0.667, "formation_energy_eV_per_atom": -2.489, "structure_is_from": "the Materials Project"}, {"formula": "BaS", "space_group": "Fm-3m", "share_of_atoms": 0.333, "formation_energy_eV_per_atom": -2.448, "structure_is_from": "the Materials Project"}], "energy_above_that_mixture_meV_per_atom": 12}, "notes_on_the_results": {"notes": ["Through its 6 S, Ba shares edges with 6 Ba and 6 Sr, and corners with 6 Sr. Through its 6 S, Sr shares edges with 3 Ba and 9 Sr, and corners with 3 Ba and 3 Sr (Sr–S–Sr 180°).", "The relaxed crystal is itself among the listed phases, one from OQMD.", "No moments survive from a start with parallel spins.", "The band gap is indirect, from Γ to M. The least direct gap lies at M."]}, "run_times": {"relaxation_and_ground_state": ["The learned potential PET-MAD, first guess at the structure, which DFT may not use (6 atoms): 16 s on 4 vCPUs (AMD EPYC).", "r²SCAN+rVV10 single point, 2 runs (6 atoms): 8 s (243 k-points) and 10 s (81 k-points, spin-polarised) on 4 vCPUs (AMD EPYC).", "r²SCAN+rVV10 relaxation (6 atoms, 81 k-points, 4 steps): 9 s on 4 vCPUs (AMD EPYC).", "r²SCAN+rVV10 single point with band energies, 2 runs (6 atoms, 81 k-points): 7 s (bands at 11 k-points) and 13 s (bands at 58 k-points) on 4 vCPUs (AMD EPYC).", "Together these used 4.2 vCPU-minutes."]}}